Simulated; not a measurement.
{"fragment": "CH3CH(CH2)NC(CH3)O", "formula": "C5H9NO", "face": "Co(0001)", "about": "Part of a network of reactions for the thermal atomic layer deposition of Co on itself. The slab was cut from the crystal at rev-vdW-DF2's lattice (a = 2.478, c = 4.003 Å), and is 6.0 Å thick, with its lowest 50% of atoms held. It's a magnet in rev-vdW-DF2, with up to 1.7 μB on an atom, and the learned potentials that proposed its structures take no spin. In rev-vdW-DF2's tests of this slab with Cl, CO and an adatom, a finer k-mesh than the energies' moved an energy of adsorption by up to 0.02 eV (1.2%), a wider cell (where the site was the same) by 0.01 eV (0.7%), and more held layers by 0.02 eV (0.9%), where the percentages are of those energies' mean size. r²SCAN+rVV10 makes the clean slab a stronger magnet than rev-vdW-DF2 does (1.80 μB an atom against 1.67), and can stand apart on it: counted from CH₄ and H₂, it puts a C atom 0.67 eV higher, against at most 0.13 on the pure metals without spin.", "method": "Plane-wave PAW DFT. rev-vdW-DF2 made the structures and vibrations, from starts that learned potentials proposed, and r²SCAN+rVV10, optB88-vdW and RPBE are single points on those structures. optB88-vdW is close kin to rev-vdW-DF2, so their agreement shows little, and RPBE has no dispersion, so it binds large fragments too weakly. A star marks what is adsorbed. Each fragment is alone in its cell on a clean face, where a film that grows is crowded and rough. Energies are electronic, with no zero-point energy unless they say so. The slab is Co64, with its lowest 32 atoms held, in a cell of 0.85 nm² by 25 Å, with a dipole correction. Its k-mesh is 2×2 shifted for structures and 3×3 shifted for energies, which are extrapolated from a Gaussian smearing of 0.2 eV. Each energy had a search for lower electronic states. rev-vdW-DF2's also tested for a magnet, and the other methods have spin only where it found one. Free molecules and solids were relaxed in rev-vdW-DF2 too, in cells and meshes of their own, and each method has one cutoff for them and the slab. Atoms count as bonded within 1.22 times the sum of their covalent radii plus 0.1 Å, and hollows of different stacking aren't told apart. Wavenumbers are with the slab held still, so by the reduced mass the stretch of a bond to one of its atoms is too low, by up to about half where that atom is much the lighter.", "search": "The learned potential PET-MAD relaxed 112 starts, which were made by docking it at random sites. It then tried 96 changes to the lowest. Another learned potential relaxed 144 more starts. DFT relaxed 5 of the proposed structures.", "known_errors": ["Against 9 binding energies of H, O and small molecules on Ru, Rh and Ir, derived from measurements, the mean absolute error was 0.33 eV (29% of the mean size) in rev-vdW-DF2, 0.49 (43%) in r²SCAN+rVV10, 0.33 (29%) in optB88-vdW and 0.29 (25%) in RPBE. In rev-vdW-DF2, all of them were too strong. RPBE's error is mostly that of NH₃ and two alkanes, which it binds too weakly or not at all. In rev-vdW-DF2, 7 differences between them of over 0.2 eV (0.61 on average) were 25% off, and 100% had the right sign. So rev-vdW-DF2 missed our pass mark (0.2 eV and 25%, with differences under 50% off and 85% right in sign). Trends between faces are barely tested. No measured case had a halogen, a precursor or a large ligand, or was on Mo or a compound.", "A random 75 early fragments were searched again, about three times as hard and from another seed. In rev-vdW-DF2 that found a state over 0.1 eV lower (3% of a mean formation energy) in 6 of them, by at most 0.8 eV. The larger ones among them had had about 50 to 65 starts on PET-MAD, where later ones have 112."], "first_starts_that_became_something_else_on_PET-MAD": {"CH3C(CH2)NC(CH3)O* + H*": 7, "CH3CH(CH2)NC(CH2)O* + H*": 3, "CH3CHCH2* + CH3C(O)N*": 2, "cyclo[CH(CH3)CH2N(C(CH3)(O))]*": 1}, "formation_energy_eV": {"reaction": "5 CH4(g) + NH3(g) + H2O(g) → CH3CH(CH2)NC(CH3)O* + 8 H2(g)", "rev-vdW-DF2": 3.77, "r²SCAN+rVV10": 4.21, "optB88-vdW": 3.68, "RPBE": 6.37, "range": "2.69 eV, 60% of their mean size (0.53 eV without RPBE)", "signs": "agree"}, "in_rev-vdW-DF2": {"bonded": "C to 2 Co; H to 1 Co; N to 2 Co; O to 1 Co", "bonds_to_the_slab_Å": {"C1–Co(s)": [2.06, 2.21], "H3–Co(s)": [1.83], "N10–Co(s)": [2.1, 2.21], "O16–Co(s)": [1.96]}, "own_bonds_Å": {"C1–H3": 1.15, "C1–C4": 1.54, "C4–C6": 1.53, "C4–N10": 1.49, "N10–C11": 1.35, "C11–C12": 1.51, "C11–O16": 1.27}, "bader_charge_e": -0.88, "bader_charges_e": {"C1": -0.32, "C4": 0.34, "C6": 0.01, "N10": -1.11, "C11": 1.25, "C12": 0.02, "O16": -1.14}, "work_function_eV": {"clean": 5.21, "with_it": 3.83}, "d_band_centre_of_the_bonded_atoms_when_clean_eV": -1.39, "moment_of_the_cell_μB": {"clean": 106.89, "with_it": 106.36}, "largest_move_of_a_slab_atom_Å": 0.13, "wavenumbers_cm-1": "64 96 104 127 163 172 183 197 248 257 337 406 433 486 540 562 609 630 806 859 943 983 1006 1016 1024 1096 1134 1204 1267 1298 1324 1345 1354 1359 1402 1414 1421 1437 1476 2478 2877 2884 2895 2951 2976 3014 3021 3064", "poses_and_their_eV_above_it_on_the_structures_mesh": [["C to 2 Co; H to 1 Co; N to 2 Co; O to 1 Co", 0.0], ["C to 2 Co; H to 1 Co; N to 1 Co; O to 1 Co", 0.02], ["C to 2 Co; H to 1 Co; N to 2 Co; C to 1 Co; O to 1 Co", 0.08], ["C to 2 Co; N to 2 Co; C to 1 Co; O to 2 Co", 0.1]], "structure_Å": "C1 0.00 0.00 1.73; H2 0.08 -0.99 2.22; H3 -1.11 0.24 1.85; C4 0.74 1.04 2.60; H5 0.08 1.25 3.47; C6 2.06 0.50 3.15; H7 1.88 -0.38 3.79; H8 2.60 1.26 3.74; H9 2.72 0.19 2.33; N10 0.92 2.32 1.86; C11 0.93 3.46 2.58; C12 0.71 3.50 4.07; H13 0.90 4.53 4.41; H14 1.36 2.80 4.61; H15 -0.33 3.25 4.30; O16 1.07 4.59 2.01; Co(s) 1.06 0.20 -0.02; Co(s) -1.39 0.31 0.04; Co(s) -0.15 2.47 0.06; Co(s) 2.27 2.40 0.11; Co(s) 1.09 4.66 0.05"}, "run_times": ["a search for a fragment's poses with the learned potential PET-MAD (80 atoms): 537 s on 16 vCPUs (AMD EPYC).", "relaxations with a learned potential, and not DFT (80 atoms): 23 s on one shared H100.", "rev-vdW-DF2 relaxation of a slab, 6 runs (64 to 80 atoms): 82 to 474 s each on 16 vCPUs (AMD EPYC, Intel Xeon).", "rev-vdW-DF2 single point on a slab, with a search for lower electronic states, 4 runs (64 to 80 atoms): 125 to 579 s each on 16 vCPUs (AMD EPYC, Intel Xeon).", "r²SCAN+rVV10 single point on a slab, with a search for lower electronic states, 2 runs (64 to 80 atoms): 301 to 371 s each on 16 vCPUs (AMD EPYC).", "optB88-vdW single point on a slab, with a search for lower electronic states, 2 runs (64 to 80 atoms): 136 to 274 s each on 16 vCPUs (AMD EPYC, Intel Xeon).", "RPBE single point on a slab, with a search for lower electronic states, 2 runs (64 to 80 atoms): 103 to 178 s each on 16 vCPUs (AMD EPYC).", "rev-vdW-DF2 force constants of an adsorbate by finite differences in the DFT code, 3 runs (80 atoms): 547 to 1,133 s each on 16 vCPUs (AMD EPYC, Intel Xeon)."]}